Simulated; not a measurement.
{"material": "amorphous Nb₀.₈Sr₀.₂O₁.₆N₀.₄ on GaN", "family": "amorphous insulators on GaN and silicon carbide", "design": {"channel": "GaN", "host": "Nb", "guest": "Sr", "share": 0.2, "nitrogen": 0.2}, "what": "one cell of amorphous Nb₀.₈Sr₀.₂O₁.₆N₀.₄", "formula": "Nb28Sr7N14O56", "method": "Quenched from the melt with the learned potential PET-MAD, which also gave the vibrations, and relaxed with its cell in r²SCAN (our DFT code). The gap with vibrations is from one snapshot, so its difference from the gap at rest is noisy. A gap is at Γ. It passes over one filled level for every 20 anions, and up to as many empty ones that are spread over fewer than ten atoms. The optical permittivity is from r²SCAN in VASP.", "check_against_measurements": {"summary": "Barriers for holes were compared with 18 photoemission values from three groups, mostly of simple oxides on GaN. A change of insulator within one group's values was 0.63 eV off, against 1.03 eV for predicting no change, but among the metal oxides alone it was hardly better than predicting no change. Barriers for electrons failed the same check (1.6 eV off, no better than no change), and oxynitrides, the interface's own dipole and the other properties are unchecked.", "properties": {"barrier for holes": {"bar": "missed, with an error in a change of 0.63 eV, where 0.5 was allowed and predicting no change gives 1.03", "least_change_taken_as_resolved": "0.65 eV"}}, "failed": {"barrier for electrons": "an error in a change of 1.63 eV, against a bar of 0.50 and 1.60 for predicting no change"}}, "known_limit": "Against 12 measured cases on GaN and SiC, ten of this method's conduction edges were within about 0.8 eV, as often high as low. MgO's was about 3 eV too low, and that of an oxide of Al and Ti 1.5 eV too high. So a change in the barrier for electrons between insulators was no better than predicting none.", "caveats": ["By our own rule, a cell is partly crystallised if its cations' strongest Bragg peak is over half a perfect crystal's. Glassy ones have 0.15 to 0.4 of it, and some lie between.", "The hybrid's gaps of these glasses can miss those of real films by about 2 eV either way. Silica's is 9.9 eV against a measured 8.9 (Afanas'ev and Stesmans, 2000), and MgO's barriers on GaN are 2.3 eV for holes and 0.1 for electrons, against a measured 1.2 and 2.8 (Supardan and colleagues, 2019)."], "quench_ps": 13.8, "partly_crystallised": false, "gap_ev": {"r2scan": 2.687, "hse06": 3.488, "dielectric_dependent_pbe0": 4.053, "dielectric_dependent_pbe0_with_vibrations": 3.888}, "cations": {"Nb": {"anions_around": 5.393, "median_bond_angstrom": 1.975}, "Sr": {"anions_around": 6.857, "median_bond_angstrom": 2.564}}, "largest_force_left_ev_angstrom": 0.051, "structure_from_learned_potential": {"lattice_angstrom": [[12.116, 0.0, 0.0], [0.0, 12.116, 0.0], [0.0, 0.0, 12.116]], "sites_fractional": [["Nb", 0.7872, 0.8022, 0.8973], ["O", 0.6553, 0.7139, 0.5667], ["O", 0.2653, 0.2805, 0.8549], ["Nb", 0.5741, 0.3267, 0.9434], ["O", 0.2111, 0.3684, 0.575], ["O", 0.6152, 0.9384, 0.54], ["O", 0.9829, 0.4513, 0.5299], ["O", 0.2324, 0.278, 0.1469], ["O", 0.9571, 0.5673, 0.9405], ["O", 0.899, 0.0015, 0.8333], ["O", 0.6983, 0.4136, 0.9312], ["O", 0.0559, 0.6781, 0.1099], ["O", 0.0923, 0.3125, 0.0004], ["N", 0.1503, 0.5347, 0.4195], ["Sr", 0.3637, 0.2407, 0.29], ["Nb", 0.8266, 0.0967, 0.1678], ["Sr", 0.5379, 0.4955, 0.4273], ["O", 0.0225, 0.3036, 0.7762], ["Nb", 0.7316, 0.3979, 0.2088], ["Nb", 0.7675, 0.6194, 0.6376], ["N", 0.1022, 0.4761, 0.1799], ["Nb", 0.9453, 0.5603, 0.1617], ["Nb", 0.7387, 0.2321, 0.3919], ["O", 0.0946, 0.087, 0.9199], ["O", 0.983, 0.1835, 0.1965], ["O", 0.6818, 0.0653, 0.7281], ["O", 0.3557, 0.7396, 0.0272], ["Nb", 0.9723, 0.8221, 0.1494], ["N", 0.9427, 0.5656, 0.3105], ["N", 0.1755, 0.1408, 0.6888], ["O", 0.9134, 0.967, 0.1573], ["O", 0.8253, 0.1222, 0.0169], ["Nb", 0.6175, 0.0825, 0.5871], ["Nb", 0.2181, 0.5334, 0.2748], ["O", 0.6252, 0.3298, 0.3301], ["Sr", 0.3638, 0.2762, 0.6657], ["O", 0.9221, 0.8331, 0.9756], ["N", 0.8418, 0.1111, 0.349], ["N", 0.8684, 0.5131, 0.733], ["Nb", 0.1724, 0.1048, 0.533], ["Nb", 0.3693, 0.6028, 0.9349], ["O", 0.1164, 0.8742, 0.042], ["Nb", 0.045, 0.6285, 0.5239], ["Nb", 0.0281, 0.9474, 0.8991], ["Nb", 0.8391, 0.5065, 0.4214], ["Sr", 0.8954, 0.3735, 0.9262], ["O", 0.4683, 0.453, 0.6116], ["Nb", 0.9566, 0.6164, 0.7968], ["N", 0.8824, 0.6436, 0.5217], ["O", 0.5064, 0.3525, 0.8049], ["Sr", 0.2394, 0.7758, 0.677], ["Nb", 0.6344, 0.5682, 0.0386], ["Nb", 0.7596, 0.0975, 0.8622], ["Nb", 0.1282, 0.2074, 0.8178], ["O", 0.2873, 0.1766, 0.4717], ["O", 0.8659, 0.7203, 0.1695], ["O", 0.341, 0.4477, 0.2988], ["O", 0.2106, 0.9539, 0.5421], ["O", 0.7797, 0.5297, 0.117], ["N", 0.3753, 0.6049, 0.7792], ["O", 0.0345, 0.2212, 0.5122], ["O", 0.8199, 0.2196, 0.8074], ["O", 0.7027, 0.6942, 0.9664], ["N", 0.2844, 0.4867, 0.0019], ["O", 0.25, 0.6674, 0.2022], ["N", 0.118, 0.7579, 0.4908], ["O", 0.6348, 0.5832, 0.7361], ["O", 0.1016, 0.8778, 0.7951], ["Nb", 0.11, 0.3828, 0.4715], ["N", 0.8486, 0.3427, 0.3885], ["O", 0.4242, 0.8042, 0.5969], ["O", 0.7221, 0.2091, 0.5481], ["O", 0.4319, 0.3003, 0.0247], ["O", 0.7544, 0.2424, 0.1952], ["O", 0.5392, 0.8816, 0.3467], ["O", 0.0783, 0.6276, 0.6792], ["O", 0.5952, 0.1195, 0.4075], ["O", 0.7061, 0.9271, 0.8977], ["O", 0.4836, 0.1285, 0.6194], ["O", 0.1851, 0.6791, 0.9153], ["O", 0.9131, 0.3899, 0.1438], ["O", 0.0493, 0.8357, 0.2804], ["O", 0.5613, 0.6346, 0.1448], ["Nb", 0.1939, 0.7364, 0.0501], ["Nb", 0.5362, 0.7931, 0.5032], ["O", 0.7309, 0.4884, 0.5477], ["N", 0.0829, 0.0434, 0.3913], ["O", 0.6893, 0.0183, 0.1885], ["N", 0.8384, 0.7291, 0.7645], ["Nb", 0.5025, 0.5118, 0.7478], ["O", 0.7174, 0.5176, 0.3224], ["Nb", 0.2814, 0.3368, 0.0058], ["Nb", 0.1536, 0.8841, 0.3974], ["Sr", 0.8724, 0.3179, 0.6378], ["Nb", 0.9921, 0.1642, 0.362], ["N", 0.5118, 0.5321, 0.9389], ["O", 0.6092, 0.4058, 0.1164], ["O", 0.6299, 0.1858, 0.9284], ["O", 0.4852, 0.6829, 0.4081], ["Nb", 0.0696, 0.3225, 0.1541], ["O", 0.4508, 0.0704, 0.2254], ["O", 0.1062, 0.2983, 0.328], ["Sr", 0.429, 0.7588, 0.2316], ["Nb", 0.571, 0.02, 0.2923], ["O", 0.28, 0.8702, 0.3266]]}, "structure_after_r2scan": {"lattice_angstrom": [[11.947, 0.186, -0.011], [0.186, 12.311, 0.068], [-0.011, 0.068, 11.959]], "sites_fractional": [["Nb", 0.7844, 0.796, 0.904], ["O", 0.6593, 0.7177, 0.5737], ["O", 0.2696, 0.2754, 0.8547], ["Nb", 0.5723, 0.3248, 0.9497], ["O", 0.2096, 0.3685, 0.5849], ["O", 0.626, 0.9373, 0.5301], ["O", 0.9803, 0.4488, 0.5305], ["O", 0.2373, 0.2877, 0.1555], ["O", 0.9543, 0.5612, 0.9554], ["O", 0.9028, 0.0187, 0.8489], ["O", 0.6961, 0.4093, 0.9353], ["O", 0.0496, 0.685, 0.1242], ["O", 0.0968, 0.309, 0.0017], ["N", 0.1495, 0.5332, 0.4195], ["Sr", 0.4085, 0.2535, 0.2693], ["Nb", 0.8381, 0.1035, 0.1604], ["Sr", 0.5293, 0.4984, 0.4247], ["O", 0.0183, 0.2829, 0.7777], ["Nb", 0.734, 0.3992, 0.2116], ["Nb", 0.7692, 0.6218, 0.6459], ["N", 0.0991, 0.478, 0.176], ["Nb", 0.9396, 0.5622, 0.1546], ["Nb", 0.7358, 0.2314, 0.3892], ["O", 0.1129, 0.0799, 0.9248], ["O", 0.9866, 0.1853, 0.1952], ["O", 0.6864, 0.0596, 0.7271], ["O", 0.3488, 0.7364, 0.0223], ["Nb", 0.9605, 0.8241, 0.1523], ["N", 0.9302, 0.5663, 0.3053], ["N", 0.189, 0.1353, 0.6871], ["O", 0.9253, 0.9775, 0.1214], ["O", 0.8267, 0.152, 0.0146], ["Nb", 0.622, 0.0776, 0.5828], ["Nb", 0.2183, 0.5305, 0.273], ["O", 0.6155, 0.3292, 0.3323], ["Sr", 0.3708, 0.2734, 0.6654], ["O", 0.9258, 0.8244, 0.9698], ["N", 0.8454, 0.1119, 0.3483], ["N", 0.8793, 0.5095, 0.7407], ["Nb", 0.1836, 0.1059, 0.5286], ["Nb", 0.3612, 0.601, 0.9302], ["O", 0.1181, 0.8736, 0.0487], ["Nb", 0.0471, 0.6302, 0.5266], ["Nb", 0.032, 0.9503, 0.9103], ["Nb", 0.8378, 0.5062, 0.4254], ["Sr", 0.8954, 0.3651, 0.9262], ["O", 0.47, 0.4482, 0.6117], ["Nb", 0.9613, 0.6107, 0.8068], ["N", 0.8818, 0.6405, 0.5225], ["O", 0.5046, 0.3524, 0.8085], ["Sr", 0.2384, 0.7848, 0.6727], ["Nb", 0.6273, 0.5658, 0.0373], ["Nb", 0.7573, 0.1033, 0.8615], ["Nb", 0.1362, 0.1971, 0.8187], ["O", 0.2938, 0.1806, 0.4654], ["O", 0.8472, 0.7327, 0.1639], ["O", 0.3466, 0.4485, 0.3011], ["O", 0.2165, 0.9517, 0.5334], ["O", 0.7747, 0.5307, 0.1169], ["N", 0.3713, 0.6065, 0.7735], ["O", 0.0427, 0.2221, 0.5147], ["O", 0.8024, 0.2257, 0.8], ["O", 0.6905, 0.6931, 0.9677], ["N", 0.2786, 0.4831, 0.9948], ["O", 0.2512, 0.6626, 0.2024], ["N", 0.1114, 0.7602, 0.4927], ["O", 0.6356, 0.5769, 0.7375], ["O", 0.099, 0.8834, 0.7993], ["Nb", 0.1117, 0.3821, 0.4757], ["N", 0.8434, 0.3423, 0.3901], ["O", 0.4276, 0.816, 0.5938], ["O", 0.7203, 0.2044, 0.548], ["O", 0.4328, 0.3003, 0.0373], ["O", 0.7496, 0.2427, 0.2013], ["O", 0.5437, 0.8791, 0.3391], ["O", 0.0817, 0.6281, 0.6831], ["O", 0.5972, 0.1174, 0.399], ["O", 0.7114, 0.9248, 0.8987], ["O", 0.4848, 0.1199, 0.6159], ["O", 0.1694, 0.6737, 0.92], ["O", 0.9106, 0.3893, 0.1456], ["O", 0.0213, 0.8482, 0.2912], ["O", 0.5491, 0.6252, 0.146], ["Nb", 0.1886, 0.7341, 0.0528], ["Nb", 0.5409, 0.7978, 0.5003], ["O", 0.7342, 0.4906, 0.5535], ["N", 0.0869, 0.0481, 0.3889], ["O", 0.7066, 0.017, 0.1851], ["N", 0.8387, 0.7222, 0.7683], ["Nb", 0.5013, 0.5091, 0.7481], ["O", 0.7107, 0.5137, 0.3249], ["Nb", 0.2784, 0.3358, 0.005], ["Nb", 0.1452, 0.8873, 0.3965], ["Sr", 0.8676, 0.3182, 0.6357], ["Nb", 0.9926, 0.1684, 0.3643], ["N", 0.5051, 0.5277, 0.9353], ["O", 0.607, 0.4064, 0.1202], ["O", 0.6229, 0.1819, 0.9335], ["O", 0.4877, 0.688, 0.4097], ["Nb", 0.0721, 0.3244, 0.1585], ["O", 0.466, 0.068, 0.2105], ["O", 0.0996, 0.3038, 0.3289], ["Sr", 0.4265, 0.7628, 0.2285], ["Nb", 0.583, 0.0147, 0.2855], ["O", 0.2636, 0.865, 0.3112]]}, "run_times": ["r²SCAN and HSE06 on the channel's crystal in our DFT code (4 atoms): 11 s on 16 vCPUs (Intel Xeon).", "melt, quench and vibrations of the glass with PET-MAD, 6 runs (105 atoms): 2,121 to 2,283 s each on 4 vCPUs (AMD EPYC).", "r²SCAN relaxation of the glass in our DFT code, 6 runs (105 atoms): 254 to 890 s each on 16 vCPUs (AMD EPYC).", "levels of the glass in our DFT code, once with HSE06 and twice with dielectric-dependent PBE0, 6 runs (105 atoms): 265 to 1,353 s each on 16 vCPUs (AMD EPYC, Intel Xeon).", "melt and quench of the insulator on the channel with PET-MAD, 10 runs (281 atoms): 829 to 3,522 s each on 16 vCPUs (AMD EPYC, Intel Xeon).", "r²SCAN relaxation of the stack in our DFT code, 10 runs (371 atoms): 486 to 1,485 s each on 16 vCPUs (AMD EPYC, Intel Xeon)."]}